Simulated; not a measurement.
{"formula": "Sc2Ga2Te", "space_group": "R-3m", "property": "relaxed structure and formation energy", "method": {"name": "r²SCAN", "program": "dft", "known_error": "On compounds other than oxides and halides in our tests, it missed measured formation enthalpies by 0.06 eV per atom and volumes by 1.6% on average. Its competing phases and elements may have used any of our builds. Put on one zero, their energies agreed within 0.13 meV per atom in nine of ten, but about one magnetic run in fifty ended in another state."}, "notes": ["A learned potential took the relaxation's first steps, and DFT finished it. No distortion of lower symmetry was looked for, except any that an order of spins or orbitals brings, so the crystal may be unstable against one.", "The values with spin–orbit coupling rest on a further run, with no atom moved. All the others leave it out.", "The hull is built from a list of measured and predicted phases of these elements, in the same method. Most of those were relaxed by a learned potential and then loosely by DFT, which in a few left the potential's cell as it was.", "In our tests the cohesive energies of 22 transition metals missed by 0.4 eV per atom on average, and a compound carries its elements' errors in proportion.", "The states at the Fermi level are averaged over about 0.1 eV.", "The formation energy is relative to hcp Sc (ferromagnetic in r²SCAN, unlike the real metal; the moments lower that metal by about 40 meV per Sc atom), α-Ga and trigonal Te.", "Our list of phases has no other structure of this formula, so none was compared."], "values": {"formation_energy_eV_per_atom": -0.935, "energy_above_hull_meV_per_atom": 3, "cohesive_energy_eV_per_atom": 4.14, "band_gap_eV": 0.0, "states_at_fermi_level_per_eV_per_atom": 0.16, "unenhanced_sommerfeld_coefficient_mJ_per_K2_per_mol_of_atoms": 0.38, "density_g_per_cm3": 5.55, "volume_Å3_per_atom": 21.36, "magnetic_order": "none", "formation_energy_with_spin_orbit_eV_per_atom": -0.932, "band_gap_with_spin_orbit_eV": 0.0, "states_at_fermi_level_with_spin_orbit_per_eV_per_atom": 0.16, "dimensions_of_bonding": 3, "is_polar": false, "nearest_neighbours_Å": {"Ga–Ga": 2.45, "Sc–Ga": 2.8, "Sc–Te": 2.98}, "neighbours": {"Sc": "6 Ga (3 at 2.80 and 3 at 3.26 Å) and 3 Te at 2.98 Å", "Ga": "3 Ga at 2.45 Å and 6 Sc (3 at 2.80 and 3 at 3.26 Å)", "Te": "6 Sc at 2.98 Å [TeSc₆ octahedron, angles 86 to 94°]"}, "shortest_distances_of_other_pairs_Å": {"Sc–Sc": 3.8}, "lowest_mixture_of_other_formulas": [{"formula": "Sc3Ga5", "space_group": "Pnma", "share_of_atoms": 0.64, "formation_energy_eV_per_atom": -0.655, "structure_is_from": "the Materials Project"}, {"formula": "Sc5Te6", "space_group": "P-3m1", "share_of_atoms": 0.22, "formation_energy_eV_per_atom": -1.433, "structure_is_by_analogy": true}, {"formula": "Sc3Te4", "space_group": "Pbam", "share_of_atoms": 0.14, "formation_energy_eV_per_atom": -1.451, "structure_is_by_analogy": true}], "energy_above_that_mixture_meV_per_atom": 3}, "structure": {"cell": {"a": 4.054, "c": 22.518}, "sites": [["Sc", "6c", 0, 0, 0.4156], ["Ga", "6c", 0, 0, 0.1828], ["Te", "3a", 0, 0, 0]], "relaxed_in": "r²SCAN", "before_relaxation": {"source": "a guess, made by putting other elements into another crystal's structure, and relaxing or resizing it with learned potentials", "space_group": "R-3m", "cell": {"a": 4.064, "c": 22.559}, "sites": [["Sc", "6c", 0, 0, 0.4152], ["Ga", "6c", 0, 0, 0.1832], ["Te", "3a", 0, 0, 0]]}}, "notes_on_the_results": {"notes": ["Through its 3 Te, Sc shares edges with 3 Sc, and corners with 9 Sc (Sc–Te–Sc 86 to 180°). That count leaves out Ga.", "The relaxed crystal is itself among the listed phases, one built by analogy with a form of Sm₂Ga₂Te.", "No lower state came from starting with parallel spins.", "Its electrons could fill whole bands, but these overlap the next by at least 0.89 eV."]}, "run_times": {"relaxation_and_ground_state": ["The learned potential PET-MAD, first guess at the structure, which DFT may not use (5 atoms): 10 s on 4 vCPUs (AMD EPYC).", "r²SCAN single point, 5 runs (5 atoms): from 6 s (392 k-points, light settings) to 10 s (392 k-points, spin-polarised, light settings) on 4 vCPUs (AMD EPYC), summing to 40 s.", "r²SCAN relaxation (5 atoms, 392 k-points, 5 steps): 10 s on 4 vCPUs (AMD EPYC).", "r²SCAN single point with band energies (5 atoms, 400 k-points, bands at 213 k-points): 15 s on 4 vCPUs (AMD EPYC).", "r²SCAN single point with density of states (5 atoms, 196 k-points, 1,568-point k-mesh for the density of states): 10 s on 4 vCPUs (AMD EPYC).", "r²SCAN+SOC single point with density of states (5 atoms, 196 k-points, 1,568-point k-mesh for the density of states): 13 s on 16 vCPUs (AMD EPYC).", "Together these used 9.1 vCPU-minutes."]}}